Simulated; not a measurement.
{"formula": "Hf2NbN3", "space_group": "C2/m", "property": "plasma frequency and Fermi velocity", "method": {"name": "r²SCAN", "program": "The DFT code and BoltzTraP2 26.3.1", "known_error": "In our tests on 28 metals, its plasma frequencies missed the measured ones by 13% in the median and were mostly too high, most of all in the magnets Fe and FeSn, at 1.7 and 2.6 times the measured."}, "notes": ["BoltzTraP2 interpolated the bands from 1241 irreducible k-points. The sums over the Fermi surface are at 300 K, without spin–orbit coupling. The plasma frequency is Drude's, unscreened. All electrons are taken to have one mean free path λ, which isn't calculated. Correlations that make electrons heavier are left out."], "values": {"plasma_frequency_eV": 6.5, "rms_fermi_velocity_1e5_m_per_s": 7.45, "resistivity_times_mean_free_path_1e-16_ohm_m2": 9.17, "lowest_plasma_frequency_eV": 5.44, "highest_plasma_frequency_eV": 7.2, "resistivity_times_mean_free_path_along_best_axis_1e-16_ohm_m2": 7.43, "resistivity_times_mean_free_path_along_worst_axis_1e-16_ohm_m2": 12.7}, "structure": {"cell": {"a": 5.524, "b": 9.51, "c": 5.49, "beta": 109.35}, "sites": [["Hf", "2a", 0, 0, 0], ["Hf", "2d", 0, 0.5, 0.5], ["Hf", "4g", 0, 0.3296, 0], ["Nb", "4h", 0, 0.1617, 0.5], ["N", "4i", 0.2609, 0, 0.7617], ["N", "8j", 0.248, 0.3352, 0.755]], "relaxed_in": "r²SCAN", "starting_structure": "a calculated one from the Alexandria database"}, "ground_state": {"method": "r²SCAN", "program": "dft", "energy_above_hull_meV_per_atom": 73, "magnetic_order": "none"}, "notes_on_the_results": {"notes": ["The plasma frequency is 7.20 eV at 19° from a, 6.75 along b and 5.44 at 19° from the normal to the ab plane, with a root mean square of 6.50. On their own k-mesh, these sums have 0.33 states per eV and atom at the Fermi level.", "The resistivity times λ is 7.43 × 10⁻¹⁶ Ω m² at 18° from a, 8.79 along b and 12.7 at 18° from the normal to the ab plane, with a harmonic mean of 9.17."]}, "run_times": {"this_property": ["r²SCAN single point with band energies, 5 runs (12 atoms, 288 k-points): from 17 s (bands at 320 k-points) to 27 s (bands at 476 k-points) on 16 vCPUs, summing to 1.7 min.", "BoltzTraP2, band interpolation and Boltzmann transport, 3 runs (12 atoms): from 9 s (6 bands, 165 irreducible k-points) to 17 s (7 bands, 1,241 irreducible k-points) on 4 vCPUs (AMD EPYC), summing to 35 s.", "Together these used 30 vCPU-minutes."]}}